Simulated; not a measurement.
{"formula": "Pd2In3", "space_group": "P-3m1", "property": "lattice thermal conductivity", "of": {"temperature_K": 600}, "method": {"name": "the phonons' Boltzmann equation with three-phonon, four-phonon and isotope scattering but none by electrons, and wave-like tunnelling between branches, on forces from r²SCAN", "program": "The DFT code, phono3py 4.13 and FourPhonon 1.3, with our own scripts for the force constants", "known_error": "In our tests near 300 K, some in PBEsol, crystals that were too anharmonic for this method or had imaginary modes came out at 0.3 to 4 times the measured value."}, "notes": ["In r²SCAN the crystal has no gap, or one of under 0.1 eV. Heat that electrons carry, which is most of a good metal's, is left out, and so is their scattering of phonons. In our test, InAs, InSb and black phosphorus, whose calculated gaps are under 0.1 eV, came within 13% of their measured conductivities. Cu, TiC and θ-TaN came within 15% of the lattice's part in published calculations that have that scattering, but W was 4 times as high. Al was about 2 to 3.5 times as high as published even without it.", "The supercells' electrons are smeared by 0.2 eV, which weakens any anomaly that comes from the Fermi surface.", "Wavevectors q are in the reciprocal axes of the conventional cell."], "caution": "Some of these results are doubtful; see the notes after them.", "values": {"conductivity_W_per_m_K": null}, "structure": {"cell": {"a": 4.562, "c": 5.537}, "sites": [["Pd", "2d", "1/3", "2/3", 0.1493], ["In", "1a", 0, 0, 0], ["In", "2d", "1/3", "2/3", 0.6445]], "relaxed_in": "r²SCAN", "starting_structure": "a calculated one from the Materials Project"}, "ground_state": {"method": "r²SCAN", "program": "dft", "energy_above_hull_meV_per_atom": 0, "magnetic_order": "none"}, "notes_on_the_results": {"notes": ["The conductivity isn't settled at 600 K, since in displacements as large as thermal motion's the cubic forces are 31.6% of the harmonic ones, and we trust this perturbation theory only up to 30%. The fitted force constants give no imaginary phonon.", "The solution itself came to 1.16 W/(m K), as a mean over directions. That and the figures below may be far off, and count as no values. In our tests, crystals that were too anharmonic mostly came out at 0.4 to 0.9 times their measured conductivities, but CuI at 4 times. The force constants were fitted to the forces in 114 randomly displaced supercells, without the long-range forces of Born charges, which need a gap.", "By direction, the solution came to 1.09 W/(m K) in the plane of a and b, and 1.30 along c.", "The heat capacity is 2.06 MJ/(m³ K). In displacements as large as classical thermal motion's, the cubic forces are 32% of the harmonic ones. The strongest bonds set that figure, which says little of a loosely held atom. Over all the modes, most of which carry little heat, the phonons' widths are on average 7.5% of their frequencies. Four-phonon collisions make 16% of the scattering of those that carry the heat.", "Half of the heat is carried by phonons below 44 cm⁻¹, and nine tenths below 110, in a spectrum that reaches 191. Half is carried by free paths of over 10 nm, in modes that hold 0.93% of the heat capacity. Half is carried by phonons that are faster than 1.9 km/s, and half by those that live longer than 4.1 ps. These medians follow whichever modes still carry the heat, so more scattering can raise them.", "By frequency, in steps of 20 cm⁻¹ from zero, the shares of the heat are 15, 31, 21, 12, 9, 7 and 3%, with 3% above 140. By branch, counted from the lowest at each wavevector, the first 6 carry 22, 23, 31, 4, 4 and 3%, and the other 9 together 13%.", "These are the 8 modes with the largest shares of the heat on this mesh of 2,475 wavevectors, each with its number of equivalent wavevectors, its frequency, speed and lifetime, and their joint share: branch 3 at q = (1/15, 0, 0), ×6, 23 cm⁻¹, 4.0 km/s, 18 ps, 5.2%; branch 3 at q = (1/15, 0, 1/11), ×6, 32 cm⁻¹, 4.1 km/s, 14 ps, 3.7%; branch 2 at q = (1/15, 0, 0), ×6, 12 cm⁻¹, 2.1 km/s, 39 ps, 3.2%; branch 1 at q = (1/15, 0, 0), ×6, 11 cm⁻¹, 2.0 km/s, 40 ps, 2.9%; branch 3 at q = (0, 1/15, 1/11), ×6, 32 cm⁻¹, 4.0 km/s, 9.5 ps, 2.5%; branch 3 at q = (1/15, 1/15, 1/11), ×12, 44 cm⁻¹, 3.8 km/s, 6.2 ps, 2.4%; branch 1 at q = (0, 1/15, 1/11), ×6, 16 cm⁻¹, 2.0 km/s, 36 ps, 2.3%; branch 3 at q = (0, 0, 1/11), ×2, 25 cm⁻¹, 4.5 km/s, 15 ps, 2.0%. The modes nearest Γ also stand for the longer waves that the mesh misses, so their shares, and those of the lowest frequencies, depend on the mesh. The four-phonon rates are sampled at random, so the lifetime and share of a mode that is scattered mostly that way can be far off.", "It would be 18% higher without four-phonon scattering, the same with one isotope of each element, and 1% lower by relaxation times, which treat every collision as resisting the flow. Tunnelling between modes gives 16% of it, or 0.18 W/(m K), which is left out of the shares of the heat above. Tunnelling isn't calculated again for any figure in grains, with one isotope or without four-phonon scattering. Our own correction for the longest sound waves, which phono3py's mesh samples poorly, gives 10% of the conductivity. In grains of 100 nm, whose walls scatter every phonon, it is 0.98 W/(m K), or 84% as much.", "At 600 K its phonons are strongly damped. Heat then also shifts their frequencies, which is left out, and can change the value by a third or more.", "A separate calculation of its harmonic spectrum, by frozen waves, found no imaginary mode at its own wavevectors."]}, "run_times": {"this_property": ["Drawing of randomly displaced supercells: 1 s on 4 vCPUs (Intel Xeon).", "r²SCAN single point, 118 runs: from 8 s (20 atoms, 48 k-points) to 66 s (30 atoms, 80 k-points) on 16 vCPUs, summing to 43 min.", "phono3py and FourPhonon, phonon Boltzmann transport with three-phonon scattering and randomly sampled four-phonon processes, after a fit of force constants to given forces (5 atoms, 2,475 three-phonon q-points): 2.8 min on 16 vCPUs (AMD EPYC).", "Together these used 12 vCPU-hours."]}}